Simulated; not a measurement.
{"subject": "A step of wet etching: the Si–N bond of Si(CH₃)₃–NHSiH₃, attacked in water by H₃PO₄, with 3 further water molecules", "context": "The cluster is a free molecule that stands for one site of SiCN, with no lattice to hold it. The etchant is met in hot phosphoric acid. Clusters and etchants are crossed systematically, so this needn't be a workable etch, and one step's rate isn't a film's etch rate.", "cluster_smiles": "C[Si:1](C)(C)[NH:2][SiH3]", "etchant_smiles": "[OH:3]P(O)(O)=O", "numbered_atoms": "1 is the centre, 2 leaves it, and 3 or an atom like it attacks. Protons on N, O, S and halogens are free to move, so the names are of the starting forms.", "total_charge": 0, "method": {"search": "A learned potential (OrbMol-v2), with a correction for the solvent that we fitted to DFT, searched at random for the complexes, intermediates and saddles, with protons passing directly or by way of the other molecules. It kept only paths on which the named etchant breaks the named bond, though a water may bind the centre too, and which leave the cluster's other bonds whole. So an attack by another of the molecules, on another bond or on a capping group may be faster. Most of that search ran on a quicker network that we taught to copy the potential, which then refined the lowest. All structures are closed shells, so no path by way of radicals, or of the solid's own electrons and holes, was searched.", "structures_and_vibrations": "B3LYP-D4 in PySCF, in a C-PCM continuum of water with SMD's radii (but at least 2 Å for metals), then converged the lowest candidates, followed each saddle downhill to both its ends by relaxations in short steps, and gave the vibrations, by differences of its forces. Its basis is def2-SVP on H to F, and def2-TZVP on heavier atoms without the main groups' f functions, with diffuse functions on N, chalcogens and halogens. Every structure, vibration and energy here is from DFT or beyond. ", "energies": "Final energies are single points by PySCF, in the def2-TZVPD basis with density fitting, in SMD's continuum of water at 25 °C, with SMD18's radii for Br and I and at least 2 Å for each metal. Elements past Kr have def2's scalar-relativistic core potentials, and there is no other relativity, no spin–orbit coupling and no counterpoise correction. The second continuum is C-PCM, with 1.2 times the van der Waals radii (1.32 Å for H, and at least 2.4 Å for metals) and no surface tensions. The values in a vacuum are on the same structures. There most ions with two or more negative charges don't bind their last electrons, which only the basis holds in. CCSD(T) is a composite estimate of its basis limit in a vacuum, with ωB97M-V's solvation energy added: Hartree–Fock in quadruple zeta, MP2's correlation extrapolated from triple and quadruple zeta (both by PySCF), and Psi4's DLPNO-CCSD(T) less its local MP2 in triple zeta, with its normal cut-offs, but for a tight one on pairs and looser ones on triples. The bases are jun-cc-pV(n+d)Z for H, B to F and Al to Cl, cc-pwCVnZ for the d block, and aug-cc-pwCVnZ less its highest diffuse shell for the heavier p block, with core potentials from Cu on. The d block's outer cores and the heavier p block's d shells are correlated, and other cores are frozen. On 14 small reactions of ours, the local approximation was 0.014 eV (0.6% of their mean size) from canonical CCSD(T) on average, and at most 0.04 eV (3%), and bound every complex a little too weakly.", "charges_and_bond_orders": "Charges, Wiberg's bond orders (both in intrinsic atomic orbitals) and frontier levels are ωB97M-V's in SMD. Atoms are numbered by their lines in that point's own structure, and angles are in degrees.", "free_energies": "A free energy adds to each method's energy the zero-point and thermal terms of a rigid rotor and harmonic oscillator, with Grimme's free-rotor entropy for soft modes, at 1 mol/L. Each state is the lowest arrangement that was found for it, with no symmetry number or entropy of conformers, so values are for one bond. Changes of conformer and of hydrogen bonds, the moves of protons away from an intermediate's centre or within the reactants' and products' complexes, and a metal's uptake of water are all taken to be fast.", "barriers_and_rates": "The barrier is the largest rise in free energy along the path, from the separate reactants, their complex, or any intermediate that is reached before that rise's top. B3LYP-D4, with estimated thermal terms, judges which minima off the path are so reached. But where such a minimum seemed deep enough to raise the barrier, and its way in lay within about 30 kJ/mol of that top, ωB97M-V at 25 °C settles it for all methods. Every method's barrier is along the path that is lowest by ωB97M-V, which needn't be its own lowest. Rates are Eyring's, with no tunnelling or recrossing. The continuum is that of pure water at 25 °C at every temperature, which is a rough stand-in for a hot or concentrated bath, and its own entropy is counted in the energy. Bringing molecules together costs a gas's entropy here, so a barrier from the separate reactants probably grows too fast with temperature, by roughly 15 kJ/mol in 100 K, and these rates give no reliable activation energy."}, "known_errors": "These calculations missed their check against measurements, in every method. On 31 measured rates of molecules in water, ωB97M-V's barriers are 13 kJ/mol (17%) off on average, which is over a hundredfold in rate. It orders 49 of 53 clearly different pairs of molecules' rates rightly, but its differences are about as far off as the measured ones are large. Against 19 etch rates of Si, Ge and their compounds, each taken as one site's barrier, it's 27 kJ/mol (30%) off, and orders only 16 of 21 clear pairs rightly, so it doesn't predict selectivities. Its 22 activation energies are 30 kJ/mol (51%) too low on average. No molecule tested an oxidation, fluoride's attack on Si, or any bond of Si or Ge but Si–O, and nothing tested HfO₂, ZrO₂, a low-k film or any III–V compound but AlN. For Si–N bonds, ωB97M-V's barriers are 38 kJ/mol (40%) too low on average against six etch rates of silicon nitride, and they wrongly make it faster than silica in dilute HF. In our own tests, three new searches in place of the one, with an earlier and less thorough way of following them up, moved 102 barriers by 4 kJ/mol (6%) on average, 13 of them by over 10, and by at most 26. Converging and vibrating the structures again in a triple-zeta basis on every atom moved 21 smaller cases' barriers by 1.2 kJ/mol (1.4%) on average, and by at most 4. The forces leave out the grid's response. Adding it, on a finer grid, moved 34 structures' free energies by 0.3 kJ/mol on average (0.4% of a typical barrier), and by at most 3.", "separate_reactants": {"about": "The zero of every level is the cluster alone at 1 mol/L, and the etchant together with its waters at 1 mol/L, each in the continuum.", "cluster": {"centre": "Si2", "centre's_charge": 1.53, "centre's_neighbours": [{"atoms": "Si2–N5", "group": "NH(Si), which leaves", "length_ang": 1.749, "bond_order": 0.78, "charge": -1.18, "hydrogen_bonds_accepted": 0}, {"atoms": "Si2–C1", "group": "CH₃", "length_ang": 1.871, "bond_order": 0.82, "charge": -0.91, "angle_from_the_leaving_atom": 110}, {"atoms": "Si2–C3", "group": "CH₃", "length_ang": 1.872, "bond_order": 0.82, "charge": -0.91, "angle_from_the_leaving_atom": 110}, {"atoms": "Si2–C4", "group": "CH₃", "length_ang": 1.87, "bond_order": 0.84, "charge": -0.91, "angle_from_the_leaving_atom": 107}], "highest_filled_eV": -9.234, "lowest_empty_eV": 1.017}, "etchant_with_its_waters": {"molecules": "H₃PO₄ + 3 H₂O", "highest_filled_eV": -11.023, "imaginary_modes_counted_as_real_per_cm": ["14i"]}}, "mechanism": "direct: no adduct of the new group was found to lie on the path", "lowest_path_found": [{"point": "the reactants' complex", "molecules": "Si₂C₃H₁₄N⁺ + H₂PO₄⁻ + 3 H₂O", "free_energy_at_25_C_kJ_per_mol": {"ωB97M-V": 11.9, "PBE0-D3(BJ)": 2.8, "r²SCAN-D4": 7.0, "LC-ωPBE-D3(BJ)": 5.5, "ωB97M-V in C-PCM": 18.0}, "energy_without_thermal_terms_by_ωB97M-V_kJ_per_mol": -52.8, "centre": "Si2", "centre's_charge": 1.51, "centre's_neighbours": [{"atoms": "Si2–N5", "group": "NH₂(Si), which leaves", "length_ang": 1.85, "bond_order": 0.61, "charge": -0.96, "hydrogen_bonds_accepted": 0}, {"atoms": "Si2–C1", "group": "CH₃", "length_ang": 1.857, "bond_order": 0.88, "charge": -0.9, "angle_from_the_leaving_atom": 106}, {"atoms": "Si2–C3", "group": "CH₃", "length_ang": 1.855, "bond_order": 0.88, "charge": -0.89, "angle_from_the_leaving_atom": 106}, {"atoms": "Si2–C4", "group": "CH₃", "length_ang": 1.855, "bond_order": 0.88, "charge": -0.89, "angle_from_the_leaving_atom": 105}], "imaginary_modes_counted_as_real_per_cm": ["4i"]}, {"point": "saddle 1", "what": "Between the two ends of its descents, Si2–O10 forms and Si2–N5 breaks.", "unstable_mode_per_cm": "85i", "that_mode_mostly_changes": ["Si2–O10"], "free_energy_at_25_C_kJ_per_mol": {"ωB97M-V": 46.1, "PBE0-D3(BJ)": 50.0, "r²SCAN-D4": 48.9, "LC-ωPBE-D3(BJ)": 46.9, "ωB97M-V in C-PCM": 60.9}, "energy_without_thermal_terms_by_ωB97M-V_kJ_per_mol": -30.8, "centre": "Si2", "centre's_charge": 1.47, "centre's_neighbours": [{"atoms": "Si2–N5", "group": "NH₂(Si), which leaves", "length_ang": 1.99, "bond_order": 0.47, "charge": -0.92, "hydrogen_bonds_accepted": 0}, {"atoms": "Si2–C1", "group": "CH₃", "length_ang": 1.863, "bond_order": 0.88, "charge": -0.88, "angle_from_the_leaving_atom": 94}, {"atoms": "Si2–C3", "group": "CH₃", "length_ang": 1.866, "bond_order": 0.88, "charge": -0.88, "angle_from_the_leaving_atom": 94}, {"atoms": "Si2–C4", "group": "CH₃", "length_ang": 1.868, "bond_order": 0.88, "charge": -0.88, "angle_from_the_leaving_atom": 96}, {"atoms": "Si2–O10", "group": "O(P)", "length_ang": 2.389, "bond_order": 0.18, "charge": -1.02, "hydrogen_bonds_accepted": 1, "angle_from_the_leaving_atom": 180}]}, {"point": "the products' complex", "molecules": "SiC₃H₁₀PO₄⁻ + SiH₆N⁺ + 3 H₂O", "free_energy_at_25_C_kJ_per_mol": {"ωB97M-V": -40.4, "PBE0-D3(BJ)": -46.7, "r²SCAN-D4": -47.2, "LC-ωPBE-D3(BJ)": -44.2, "ωB97M-V in C-PCM": -34.9}, "energy_without_thermal_terms_by_ωB97M-V_kJ_per_mol": -109.9, "centre": "Si2", "centre's_charge": 1.59, "centre's_neighbours": [{"atoms": "Si2–N5", "group": "NH₃(Si), which leaves", "length_ang": 4.795, "bond_order": 0, "charge": -0.81, "hydrogen_bonds_accepted": 0}, {"atoms": "Si2–C1", "group": "CH₃", "length_ang": 1.859, "bond_order": 0.85, "charge": -0.91}, {"atoms": "Si2–C3", "group": "CH₃", "length_ang": 1.861, "bond_order": 0.83, "charge": -0.91}, {"atoms": "Si2–C4", "group": "CH₃", "length_ang": 1.861, "bond_order": 0.83, "charge": -0.91}, {"atoms": "Si2–O7", "group": "O(P)", "length_ang": 1.692, "bond_order": 0.67, "charge": -0.97, "hydrogen_bonds_accepted": 0}]}], "barrier": {"at_25_C_kJ_per_mol": {"ωB97M-V": 46.1, "PBE0-D3(BJ)": 50.0, "r²SCAN-D4": 48.9, "LC-ωPBE-D3(BJ)": 46.9, "ωB97M-V in C-PCM": 60.9}, "range_over_the_methods_kJ_per_mol": 14.8, "that_range_as_percent_of_ωB97M-V's_barrier": 32, "by_ωB97M-V_it_runs": "from the separate reactants to saddle 1", "its_parts_by_ωB97M-V_kJ_per_mol": {"energy_in_a_vacuum": 7.8, "the_continuum": -38.6, "zero_point_energy": 18.3, "thermal_enthalpy": -2.9, "minus_T_times_entropy": 61.5}, "the_same_rise_by_the_structures'_B3LYP-D4_kJ_per_mol": 57.1}, "rates": [{"celsius": 25, "barrier_by_ωB97M-V_kJ_per_mol": 46.1, "log10_of_the_rate_per_second_with_1_mol_per_L_of_etchant": {"ωB97M-V": 4.7, "PBE0-D3(BJ)": 4.0, "r²SCAN-D4": 4.2, "LC-ωPBE-D3(BJ)": 4.6, "ωB97M-V in C-PCM": 2.1}, "log10_of_the_dilute_rate_constant_from_the_separate_reactants_by_ωB97M-V_L_per_mol_s": 4.7}, {"celsius": 80, "barrier_by_ωB97M-V_kJ_per_mol": 57.5, "log10_of_the_rate_per_second_with_1_mol_per_L_of_etchant": {"ωB97M-V": 4.4, "PBE0-D3(BJ)": 3.8, "r²SCAN-D4": 3.9, "LC-ωPBE-D3(BJ)": 4.2, "ωB97M-V in C-PCM": 2.2}}, {"celsius": 160, "barrier_by_ωB97M-V_kJ_per_mol": 74.0, "log10_of_the_rate_per_second_with_1_mol_per_L_of_etchant": {"ωB97M-V": 4.0, "PBE0-D3(BJ)": 3.6, "r²SCAN-D4": 3.7, "LC-ωPBE-D3(BJ)": 3.9, "ωB97M-V in C-PCM": 2.3}}], "net_reaction": {"about": "That bond's reaction with the neutral reagent, between separate molecules in the continuum with no explicit water, each at 1 mol/L but for water, which is pure. Against eight measured equilibria, ωB97M-V's net reactions are 28 kJ/mol (109%) too favourable for the four in which HF replaces a borate's OH, and 6 (47%) off on average for the rest.", "smiles": "C[Si](C)(C)N[SiH3] + O=P(O)(O)O >> C[Si](C)(C)OP(=O)(O)O + N[SiH3]", "free_energy_at_25_C_kJ_per_mol": {"ωB97M-V": -49.4, "PBE0-D3(BJ)": -46.3, "r²SCAN-D4": -49.7, "LC-ωPBE-D3(BJ)": -48.3, "CCSD(T)": -48.2, "ωB97M-V in C-PCM": -50.7}, "energy_without_thermal_terms_by_ωB97M-V_kJ_per_mol": -53.8}, "other_saddles_or_held_points": {"about": "These are the structures' own B3LYP-D4 energies, with no thermal terms, above the reactants' complex. None is on the paths above.", "list": [{"between": ["the products' complex", "an adduct"], "is_a_saddle": true, "energy_kJ_per_mol": 54.8, "changing_bonds_ang": ["Si–N 2.31"]}]}, "starts_in_the_search": 10708, "series": ["Si–NHSiH₃, with NH₂ or CH₃ on the centre, in which what changes is the number of CH₃ groups on the centre", "Si(CH₃)₃–NHSiH₃ with each etchant"], "structures_ang": {"the separate cluster": ["C 1.220 1.126 -1.463", "Si 0.318 -0.114 -0.391", "C 1.239 -1.742 -0.429", "C -1.441 -0.344 -0.982", "N 0.229 0.483 1.251", "Si -1.137 0.736 2.265", "H 2.236 1.312 -1.075", "H 1.318 0.758 -2.498", "H 0.686 2.090 -1.490", "H 1.328 -2.123 -1.461", "H 2.259 -1.625 -0.025", "H 0.721 -2.505 0.175", "H -1.993 -1.062 -0.353", "H -1.440 -0.737 -2.013", "H -1.998 0.608 -0.987", "H 1.128 0.674 1.697", "H -2.109 1.698 1.678", "H -1.903 -0.513 2.536", "H -0.661 1.278 3.564"], "the reactants' complex": ["C -1.562 1.428 -2.922", "Si -0.759 1.104 -1.279", "C 0.987 1.725 -1.181", "C -1.800 1.641 0.158", "N -0.640 -0.735 -1.123", "Si -0.114 -1.755 -2.518", "O 1.098 -2.227 3.362", "P 0.188 -1.298 2.404", "O -1.255 -1.690 2.499", "O 0.320 0.172 2.998", "O 0.858 -1.397 1.055", "O 3.330 -0.418 0.628", "O 2.674 1.299 2.637", "O -2.835 -1.786 0.297", "H -1.730 2.512 -3.037", "H -0.932 1.097 -3.764", "H -2.538 0.922 -2.996", "H 1.421 1.520 -0.190", "H 0.999 2.815 -1.342", "H 1.628 1.259 -1.946", "H -1.351 1.317 1.109", "H -2.818 1.225 0.092", "H -1.878 2.740 0.170", "H -1.560 -1.099 -0.760", "H 1.087 -1.121 -3.096", "H -1.230 -1.790 -3.482", "H 0.183 -3.097 -1.978", "H 0.778 -2.279 4.278", "H -0.001 -0.947 -0.301", "H 1.228 0.598 2.890", "H 2.429 -0.822 0.727", "H 3.308 0.037 -0.227", "H 3.044 0.734 1.910", "H 3.276 1.182 3.387", "H -3.533 -1.124 0.410", "H -2.299 -1.742 1.132"], "saddle 1": ["C -1.413 0.853 -2.036", "Si -1.184 -0.157 -0.487", "C 0.304 -1.277 -0.361", "C -2.167 0.346 1.020", "N -2.419 -1.604 -1.069", "Si -2.544 -3.117 -0.076", "O 1.249 0.592 2.356", "P 0.966 1.923 1.524", "O -0.080 2.684 2.478", "O 0.307 1.578 0.204", "O 2.183 2.793 1.452", "O 3.373 -0.692 1.448", "O 2.043 1.505 -1.947", "O 4.092 1.478 -0.041", "H -0.944 1.841 -1.963", "H -2.490 0.992 -2.230", "H -0.982 0.324 -2.902", "H 1.241 -0.710 -0.397", "H 0.290 -1.843 0.584", "H 0.306 -1.999 -1.193", "H -2.324 1.435 1.006", "H -3.158 -0.132 1.055", "H -1.635 0.085 1.947", "H -3.350 -1.176 -1.163", "H -3.855 -3.736 -0.361", "H -1.429 -3.985 -0.495", "H -2.431 -2.720 1.340", "H 2.031 0.057 2.011", "H -0.960 2.274 2.525", "H -2.161 -1.859 -2.032", "H 3.116 -1.422 0.864", "H 3.719 0.016 0.843", "H 1.392 1.536 -1.204", "H 1.859 0.670 -2.402", "H 3.527 1.408 -0.844", "H 3.532 2.040 0.546"], "the products' complex": ["C 0.616 -0.481 3.668", "Si 0.595 -0.421 1.810", "C 2.272 -0.023 1.108", "C -0.097 -1.990 1.086", "N 0.791 0.342 -2.920", "Si 1.378 -1.375 -3.024", "O -0.454 0.851 1.432", "P -0.807 1.686 0.127", "O -2.151 2.429 0.538", "O -1.071 0.714 -1.009", "O 0.232 2.737 -0.128", "O -3.063 -1.067 -0.709", "O 2.370 2.323 -1.712", "O -4.108 0.727 1.050", "H 1.269 -1.299 4.016", "H -0.395 -0.659 4.069", "H 0.995 0.463 4.091", "H 2.652 0.931 1.507", "H 2.991 -0.817 1.371", "H 2.238 0.052 0.010", "H -0.154 -1.935 -0.012", "H 0.546 -2.846 1.352", "H -1.109 -2.190 1.475", "H 1.528 1.022 -2.600", "H 2.350 -1.425 -4.133", "H 0.185 -2.202 -3.286", "H 1.995 -1.671 -1.720", "H 3.073 1.944 -1.164", "H -4.977 1.027 0.743", "H 0.014 0.460 -2.198", "H -2.695 -1.843 -0.260", "H -2.286 -0.462 -0.848", "H 0.427 0.694 -3.815", "H 1.617 2.492 -1.084", "H -2.923 1.814 0.738", "H -3.845 -0.002 0.430"]}, "run_times": ["search by a learned potential (OrbMol-v2) plus a model of solvation (36 atoms): 968 s on 32 vCPUs (AMD EPYC).", "convergence of saddles, with the descents to their ends, by B3LYP-D4 in C-PCM water, in PySCF, 7 runs (36 atoms): 119 to 1,706 s each on 16 vCPUs (AMD EPYC, Intel Xeon).", "relaxation of the lowest candidates by B3LYP-D4 in C-PCM water, in PySCF, 2 runs (36 atoms): 671 to 1,002 s each on 16 vCPUs (AMD EPYC).", "vibrations by B3LYP-D4 in C-PCM water, in PySCF, 3 runs (36 atoms): 1,106 to 1,296 s each on 32 vCPUs (AMD EPYC).", "search by a learned potential (OrbMol-v2) plus a model of solvation, 3 runs (17 to 20 atoms): 38 to 428 s each on 16 vCPUs (AMD EPYC, Intel Xeon).", "relaxation of the lowest candidates by B3LYP-D4 in C-PCM water, in PySCF, 4 runs (7 to 19 atoms): 19 to 276 s each on 4 vCPUs (AMD EPYC).", "vibrations by B3LYP-D4 in C-PCM water, in PySCF, 3 runs (17 to 20 atoms): 212 to 511 s each on 16 vCPUs (AMD EPYC).", "search by a learned potential (OrbMol-v2) plus a model of solvation, 2 runs (7 to 8 atoms): 22 to 161 s each on 4 vCPUs (AMD EPYC).", "vibrations by B3LYP-D4 in C-PCM water, in PySCF, 2 runs (7 to 8 atoms): 32 to 79 s each on 4 vCPUs (AMD EPYC).", "relaxation of the lowest candidates by B3LYP-D4 in C-PCM water, in PySCF (20 atoms): 252 s on 8 vCPUs (Intel Xeon).", "def2-TZVPD single points in PySCF, in four functionals in SMD water, and in ωB97M-V also in C-PCM and a vacuum, 3 runs (36 atoms): 982 to 1,214 s each on 8 vCPUs (AMD EPYC, Intel Xeon).", "def2-TZVPD single points in PySCF, in four functionals in SMD water, and in ωB97M-V also in C-PCM and a vacuum, 5 runs (7 to 20 atoms): 45 to 411 s each on 4 vCPUs (AMD EPYC)."]}